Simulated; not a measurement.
{"formula": "BaSm2CuO5", "space_group": "Pnma", "property": "the electronic and static permittivities, Born charges and optical vibrations at Γ", "method": {"name": "the dielectric response, starting from the crystal as relaxed in LDA", "program": "our DFT code", "run_in": "LDA", "as_run": ["Our DFT code calculated the response to a field and the vibrations at Γ by perturbation theory in LDA, for the relaxed crystal, in its magnetic order and averaged over that order's domains."], "by_quantity": ["birefringence: LDA, of the electrons alone, at long wavelengths; in size", "refractive index: LDA, of the electrons alone, at long wavelengths"], "in_general": "Perturbation theory gives the electronic permittivity and, except in most magnets, the Born charges. Where it can't take the ground state's functional, another stands in. Harmonic vibrations give the ions' part. Against measurements, r²SCAN's electronic permittivity was typically 5% off (HSE06's 2%), at worst 31% high or 66% low, and the top frequency 3%. Across 120 crystals, r²SCAN's static permittivity was typically 4% off below 20, and 21% above. Our DFT code gives the electrons' response and force constants. A repeat uses VASP. Our own scripts take slopes where runs give only forces or Berry phases, impose symmetry and sum rules, find the modes, and apply Gonze and Lee's formulas.", "caveats": ["In our tests r²SCAN's ε∞ was 7% above measurement in GaAs, but 29% in Cu₂O, whose band edge has d states.", "Our PAW files hold the 4f electrons of Sm in the core, as those of a trivalent ion, so its 4f moments and levels are left out unless a method treats that shell by name."]}, "notes": ["Our DFT code calculated the response to a field and the vibrations at Γ by perturbation theory in LDA, for the relaxed crystal, in its magnetic order and averaged over that order's domains."], "caution": "Some of these results are doubtful; see the notes after them.", "values": {"electronic_permittivity": 9.07, "static_permittivity": 23.2, "refractive_index": 3.011, "birefringence": 1.091, "lowest_optical_vibration_at_Γ_in_cm⁻¹": 59, "highest_vibration_at_Γ_without_the_longitudinal_shift_in_cm⁻¹": 598, "highest_vibration_at_Γ_with_the_longitudinal_shift_in_cm⁻¹": 598}, "structure": {"cell": {"a": 12.163, "b": 5.66, "c": 7.156}, "sites": [["Ba", "4c", 0.0934, 0.25, 0.0687], ["Sm", "4c", 0.2108, 0.25, 0.6133], ["Sm", "4c", 0.4249, 0.25, 0.8961], ["Cu", "4c", 0.3396, 0.25, 0.285], ["O", "4c", 0.4016, 0.25, 0.5734], ["O", "8d", 0.0659, 0.5114, 0.6708], ["O", "8d", 0.2269, 0.0082, 0.3491]], "relaxed_in": "LDA", "starting_structure": "a measured one from the Crystallography Open Database"}, "notes_on_the_results": {"notes": ["Electronic permittivity ε∞, with the ions held: 11.31 along a, 10.73 along b and 5.16 along c, with a mean of 9.07. Well below the gap and above the vibrations, the mean gives a refractive index of 3.011, and the birefringence is 1.091. In LDA, whose gaps are usually too narrow, the least direct gap is only 0.62 eV, so the index and the figures that follow from it may be too large. In our tests r²SCAN's ε∞ was 7% above measurement in GaAs, but 29% in Cu₂O, whose band edge has d states.", "Born charges in e, as means over directions, with their range over an element's sites: Ba +2.84, Sm +3.84 to +4.22, Cu +1.44, O −2.66 to −2.38.", "Static permittivity, with the ions free and the cell held: 23.8 along a, 25.9 along b and 19.8 along c, with a mean of 23.2. Of the 14.1 that the ions add to the mean, 1.72 comes from the vibration at 83 cm⁻¹ (kinetic energy 56% Ba and 30% O), 1.42 from that at 201 cm⁻¹ (47% O, 29% Cu and 24% Sm) and 1.34 from that at 296 cm⁻¹ (81% O and 10% Cu). The lowest vibration that adds 0.1 or more is at 72 cm⁻¹ (85% Ba and 14% Sm), and adds 0.12. The polar vibrations' mean frequency, weighted by what each adds and taken over inverse squares, is 139 cm⁻¹.", "Optical vibrations at Γ, without the longitudinal shift, run from 59 to 598 cm⁻¹, and number 105. The lowest one's kinetic energy is 67% Ba and 25% Sm, and the highest one's 100% O. With the field that a long polar wave brings, the highest frequency in any direction is 598 cm⁻¹."], "on_the_method": {"caveats": ["In LDA, whose gaps are usually too narrow, the least direct gap is only 0.62 eV, so the index and the figures that follow from it may be too large."]}}, "run_times": {"this_calculation": ["Our DFT code, LDA DFPT Γ-point phonons, permittivity and Born charges with their ground state (72 atoms, 48 k-points, 384-point k-mesh for the field's response in a reduced basis, spin-polarised): 14 h on 32 vCPUs (AMD EPYC)."]}}